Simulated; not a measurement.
{"material": "amorphous Sc₀.₅Si₀.₅O₁.₀₇N₀.₄₆ on 4H-SiC", "family": "amorphous insulators on GaN and silicon carbide", "design": {"channel": "4H-SiC", "host": "Sc", "guest": "Si", "share": 0.5, "nitrogen": 0.3}, "what": "one periodic stack of amorphous Sc₀.₅Si₀.₅O₁.₀₇N₀.₄₆ and 4H-SiC(0001), with two interfaces", "formula": "Sc22C120H24N24O53Si142", "method": "Quenched from the melt with the learned potential PET-MAD, and partly relaxed in r²SCAN with the channel's inner planes held. The barriers use this stack's line-up, HSE06 edges for the channel, and dielectric-dependent PBE0 edges for the vibrating glass. The channel is two mirrored halves, whose backs are capped with hydrogen and face each other across a gap.", "check_against_measurements": {"summary": "Barriers for holes were compared with 18 photoemission values from three groups, mostly of simple oxides on GaN. A change of insulator within one group's values was 0.63 eV off, against 1.03 eV for predicting no change, but among the metal oxides alone it was hardly better than predicting no change. Barriers for electrons failed the same check (1.6 eV off, no better than no change), and oxynitrides, the interface's own dipole and the other properties are unchecked.", "properties": {"barrier for holes": {"bar": "missed, with an error in a change of 0.63 eV, where 0.5 was allowed and predicting no change gives 1.03", "least_change_taken_as_resolved": "0.65 eV"}}, "failed": {"barrier for electrons": "an error in a change of 1.63 eV, against a bar of 0.50 and 1.60 for predicting no change"}}, "known_limit": "Against 12 measured cases on GaN and SiC, ten of this method's conduction edges were within about 0.8 eV, as often high as low. MgO's was about 3 eV too low, and that of an oxide of Al and Ti 1.5 eV too high. So a change in the barrier for electrons between insulators was no better than predicting none.", "caveats": ["By our own rule, a cell is partly crystallised if its cations' strongest Bragg peak is over half a perfect crystal's. Glassy ones have 0.15 to 0.4 of it, and some lie between.", "The hybrid's gaps of these glasses can miss those of real films by about 2 eV either way. Silica's is 9.9 eV against a measured 8.9 (Afanas'ev and Stesmans, 2000), and MgO's barriers on GaN are 2.3 eV for holes and 0.1 for electrons, against a measured 1.2 and 2.8 (Supardan and colleagues, 2019)."], "against_photoemission": "This very pair wasn't compared. In the check's SiO₂ on 4H-SiC, the insulator's conduction edge over the channel's valence edge is 0.13 eV above one group's measured value, and the barrier for holes is 0.88 eV above one group's measured value. Nitrogen moves the valence edge, and this design may miss by another amount.", "quench_ps": 13.8, "partly_crystallised": false, "strongest_bragg_peak_of_the_cations": 0.268, "barriers_ev": {"electrons": 2.383, "holes": 0.1}, "r2scan_gap_at_one_k_point_ev": 1.492, "largest_force_left_ev_angstrom": 0.16, "structure_from_learned_potential": {"lattice_angstrom": [[9.228, 5.328, 0.0], [-9.228, 5.328, 0.0], [0.0, 0.0, 45.505]], "sites_fractional": [["Si", 0.9984, 0.5008, 0.6012], ["Si", 0.1724, 0.8441, 0.6039], ["Si", 0.992, 0.0019, 0.6036], ["Si", 0.169, 0.3387, 0.5955], ["Si", 0.3264, 0.6571, 0.605], ["Si", 0.3408, 0.1712, 0.6021], ["Si", 0.4984, 0.4969, 0.6003], ["Si", 0.6643, 0.8352, 0.6005], ["Si", 0.4988, 0.0026, 0.6032], ["Si", 0.6683, 0.3392, 0.6033], ["Si", 0.8374, 0.6725, 0.6041], ["Si", 0.8314, 0.1687, 0.5997], ["C", 0.1665, 0.6704, 0.5897], ["C", 0.3355, 0.0051, 0.588], ["C", 0.1676, 0.1678, 0.5913], ["C", 0.3356, 0.5016, 0.5867], ["C", 0.4937, 0.8309, 0.59], ["C", 0.5014, 0.3335, 0.5871], ["C", 0.667, 0.6672, 0.5894], ["C", 0.8319, 0.0023, 0.5866], ["C", 0.6656, 0.1699, 0.5887], ["C", 0.8338, 0.5043, 0.5886], ["C", 0.0019, 0.8398, 0.5899], ["C", 0.0007, 0.3349, 0.5875], ["Si", 0.167, 0.6684, 0.5477], ["Si", 0.334, 0.0008, 0.5468], ["Si", 0.1668, 0.166, 0.5468], ["Si", 0.334, 0.501, 0.5456], ["Si", 0.498, 0.8329, 0.5476], ["Si", 0.5006, 0.3326, 0.5463], ["Si", 0.6673, 0.6667, 0.5471], ["Si", 0.8328, 0.9998, 0.546], ["Si", 0.6656, 0.1669, 0.547], ["Si", 0.8332, 0.5014, 0.5471], ["Si", 0.0, 0.834, 0.5476], ["Si", 0.0, 0.3338, 0.5456], ["C", 0.1667, 0.5, 0.5332], ["C", 0.3333, 0.8333, 0.5332], ["C", 0.1667, 1.0, 0.5332], ["C", 0.3333, 0.3333, 0.5332], ["C", 0.5, 0.6667, 0.5332], ["C", 0.5, 0.1667, 0.5332], ["C", 0.6667, 0.5, 0.5332], ["C", 0.8333, 0.8333, 0.5332], ["C", 0.6667, 1.0, 0.5332], ["C", 0.8333, 0.3333, 0.5332], ["C", 0.0, 0.6667, 0.5332], ["C", 0.0, 0.1667, 0.5332], ["Si", 0.1667, 0.5, 0.4916], ["Si", 0.3333, 0.8333, 0.4916], ["Si", 0.1667, 1.0, 0.4916], ["Si", 0.3333, 0.3333, 0.4916], ["Si", 0.5, 0.6667, 0.4916], ["Si", 0.5, 0.1667, 0.4916], ["Si", 0.6667, 0.5, 0.4916], ["Si", 0.8333, 0.8333, 0.4916], ["Si", 0.6667, 1.0, 0.4916], ["Si", 0.8333, 0.3333, 0.4916], ["Si", 0.0, 0.6667, 0.4916], ["Si", 0.0, 0.1667, 0.4916], ["C", 0.1667, 0.6667, 0.4777], ["C", 0.3333, 0.0, 0.4777], ["C", 0.1667, 0.1667, 0.4777], ["C", 0.3333, 0.5, 0.4777], ["C", 0.5, 0.8333, 0.4777], ["C", 0.5, 0.3333, 0.4777], ["C", 0.6667, 0.6667, 0.4777], ["C", 0.8333, 0.0, 0.4777], ["C", 0.6667, 0.1667, 0.4777], ["C", 0.8333, 0.5, 0.4777], ["C", 0.0, 0.8333, 0.4777], ["C", 0.0, 0.3333, 0.4777], ["Si", 0.1667, 0.6667, 0.4362], ["Si", 0.3333, 0.0, 0.4362], ["Si", 0.1667, 0.1667, 0.4362], ["Si", 0.3333, 0.5, 0.4362], ["Si", 0.5, 0.8333, 0.4362], ["Si", 0.5, 0.3333, 0.4362], ["Si", 0.6667, 0.6667, 0.4362], ["Si", 0.8333, 0.0, 0.4362], ["Si", 0.6667, 0.1667, 0.4362], ["Si", 0.8333, 0.5, 0.4362], ["Si", 0.0, 0.8333, 0.4362], ["Si", 0.0, 0.3333, 0.4362], ["C", 1.0, 0.5, 0.4225], ["C", 0.1667, 0.8333, 0.4225], ["C", 0.0, 0.0, 0.4225], ["C", 0.1667, 0.3333, 0.4225], ["C", 0.3333, 0.6667, 0.4225], ["C", 0.3333, 0.1667, 0.4225], ["C", 0.5, 0.5, 0.4225], ["C", 0.6667, 0.8333, 0.4225], ["C", 0.5, 1.0, 0.4225], ["C", 0.6667, 0.3333, 0.4225], ["C", 0.8333, 0.6667, 0.4225], ["C", 0.8333, 0.1667, 0.4225], ["Si", 1.0, 0.5, 0.3809], ["Si", 0.1667, 0.8333, 0.3809], ["Si", 0.0, 0.0, 0.3809], ["Si", 0.1667, 0.3333, 0.3809], ["Si", 0.3333, 0.6667, 0.3809], ["Si", 0.3333, 0.1667, 0.3809], ["Si", 0.5, 0.5, 0.3809], ["Si", 0.6667, 0.8333, 0.3809], ["Si", 0.5, 1.0, 0.3809], ["Si", 0.6667, 0.3333, 0.3809], ["Si", 0.8333, 0.6667, 0.3809], ["Si", 0.8333, 0.1667, 0.3809], ["C", 0.1667, 0.6667, 0.367], ["C", 0.3333, 0.0, 0.367], ["C", 0.1667, 0.1667, 0.367], ["C", 0.3333, 0.5, 0.367], ["C", 0.5, 0.8333, 0.367], ["C", 0.5, 0.3333, 0.367], ["C", 0.6667, 0.6667, 0.367], ["C", 0.8333, 0.0, 0.367], ["C", 0.6667, 0.1667, 0.367], ["C", 0.8333, 0.5, 0.367], ["C", 0.0, 0.8333, 0.367], ["C", 0.0, 0.3333, 0.367], ["H", 0.1667, 0.6667, 0.3435], ["H", 0.3333, 0.0, 0.3435], ["H", 0.1667, 0.1667, 0.3435], ["H", 0.3333, 0.5, 0.3435], ["H", 0.5, 0.8333, 0.3435], ["H", 0.5, 0.3333, 0.3435], ["H", 0.6667, 0.6667, 0.3435], ["H", 0.8333, 0.0, 0.3435], ["H", 0.6667, 0.1667, 0.3435], ["H", 0.8333, 0.5, 0.3435], ["H", 0.0, 0.8333, 0.3435], ["H", 0.0, 0.3333, 0.3435], ["Si", 0.9995, 0.503, 0.0072], ["Si", 0.1687, 0.8444, 0.9961], ["Si", 0.9945, 0.0013, 0.9987], ["Si", 0.1681, 0.3348, 0.0001], ["Si", 0.3344, 0.6657, 0.0003], ["Si", 0.3346, 0.1703, 0.0019], ["Si", 0.5019, 0.5009, 0.0016], ["Si", 0.6624, 0.8337, 0.9981], ["Si", 0.4968, 0.0054, 0.9996], ["Si", 0.6659, 0.3293, 0.002], ["Si", 0.8271, 0.6631, 0.9967], ["Si", 0.8268, 0.1661, 0.9983], ["C", 0.1669, 0.6713, 0.012], ["C", 0.3322, 0.0021, 0.0148], ["C", 0.1632, 0.1663, 0.0133], ["C", 0.3325, 0.4992, 0.0146], ["C", 0.4976, 0.8361, 0.0131], ["C", 0.5023, 0.3354, 0.0152], ["C", 0.6669, 0.67, 0.0133], ["C", 0.83, 0.0018, 0.0131], ["C", 0.6657, 0.1647, 0.0146], ["C", 0.8319, 0.501, 0.014], ["C", 0.9957, 0.8326, 0.0109], ["C", 0.9977, 0.333, 0.0125], ["Si", 0.1675, 0.6689, 0.0554], ["Si", 0.333, 0.0, 0.0555], ["Si", 0.1657, 0.166, 0.0552], ["Si", 0.3336, 0.4999, 0.0557], ["Si", 0.5002, 0.8341, 0.0549], ["Si", 0.5003, 0.3333, 0.056], ["Si", 0.6674, 0.6683, 0.0549], ["Si", 0.8322, 0.9999, 0.0548], ["Si", 0.6661, 0.1652, 0.0557], ["Si", 0.8327, 0.5007, 0.0561], ["Si", 0.9991, 0.8336, 0.0539], ["Si", 0.9991, 0.3321, 0.0557], ["C", 0.1667, 0.5, 0.069], ["C", 0.3333, 0.8333, 0.069], ["C", 0.1667, 1.0, 0.069], ["C", 0.3333, 0.3333, 0.069], ["C", 0.5, 0.6667, 0.069], ["C", 0.5, 0.1667, 0.069], ["C", 0.6667, 0.5, 0.069], ["C", 0.8333, 0.8333, 0.069], ["C", 0.6667, 1.0, 0.069], ["C", 0.8333, 0.3333, 0.069], ["C", 0.0, 0.6667, 0.069], ["C", 0.0, 0.1667, 0.069], ["Si", 0.1667, 0.5, 0.1107], ["Si", 0.3333, 0.8333, 0.1107], ["Si", 0.1667, 1.0, 0.1107], ["Si", 0.3333, 0.3333, 0.1107], ["Si", 0.5, 0.6667, 0.1107], ["Si", 0.5, 0.1667, 0.1107], ["Si", 0.6667, 0.5, 0.1107], ["Si", 0.8333, 0.8333, 0.1107], ["Si", 0.6667, 1.0, 0.1107], ["Si", 0.8333, 0.3333, 0.1107], ["Si", 0.0, 0.6667, 0.1107], ["Si", 0.0, 0.1667, 0.1107], ["C", 0.1667, 0.6667, 0.1245], ["C", 0.3333, 0.0, 0.1245], ["C", 0.1667, 0.1667, 0.1245], ["C", 0.3333, 0.5, 0.1245], ["C", 0.5, 0.8333, 0.1245], ["C", 0.5, 0.3333, 0.1245], ["C", 0.6667, 0.6667, 0.1245], ["C", 0.8333, 0.0, 0.1245], ["C", 0.6667, 0.1667, 0.1245], ["C", 0.8333, 0.5, 0.1245], ["C", 0.0, 0.8333, 0.1245], ["C", 0.0, 0.3333, 0.1245], ["Si", 0.1667, 0.6667, 0.166], ["Si", 0.3333, 0.0, 0.166], ["Si", 0.1667, 0.1667, 0.166], ["Si", 0.3333, 0.5, 0.166], ["Si", 0.5, 0.8333, 0.166], ["Si", 0.5, 0.3333, 0.166], ["Si", 0.6667, 0.6667, 0.166], ["Si", 0.8333, 0.0, 0.166], ["Si", 0.6667, 0.1667, 0.166], ["Si", 0.8333, 0.5, 0.166], ["Si", 0.0, 0.8333, 0.166], ["Si", 0.0, 0.3333, 0.166], ["C", 1.0, 0.5, 0.1797], ["C", 0.1667, 0.8333, 0.1797], ["C", 0.0, 0.0, 0.1797], ["C", 0.1667, 0.3333, 0.1797], ["C", 0.3333, 0.6667, 0.1797], ["C", 0.3333, 0.1667, 0.1797], ["C", 0.5, 0.5, 0.1797], ["C", 0.6667, 0.8333, 0.1797], ["C", 0.5, 1.0, 0.1797], ["C", 0.6667, 0.3333, 0.1797], ["C", 0.8333, 0.6667, 0.1797], ["C", 0.8333, 0.1667, 0.1797], ["Si", 1.0, 0.5, 0.2213], ["Si", 0.1667, 0.8333, 0.2213], ["Si", 0.0, 0.0, 0.2213], ["Si", 0.1667, 0.3333, 0.2213], ["Si", 0.3333, 0.6667, 0.2213], ["Si", 0.3333, 0.1667, 0.2213], ["Si", 0.5, 0.5, 0.2213], ["Si", 0.6667, 0.8333, 0.2213], ["Si", 0.5, 1.0, 0.2213], ["Si", 0.6667, 0.3333, 0.2213], ["Si", 0.8333, 0.6667, 0.2213], ["Si", 0.8333, 0.1667, 0.2213], ["C", 0.1667, 0.6667, 0.2352], ["C", 0.3333, 0.0, 0.2352], ["C", 0.1667, 0.1667, 0.2352], ["C", 0.3333, 0.5, 0.2352], ["C", 0.5, 0.8333, 0.2352], ["C", 0.5, 0.3333, 0.2352], ["C", 0.6667, 0.6667, 0.2352], ["C", 0.8333, 0.0, 0.2352], ["C", 0.6667, 0.1667, 0.2352], ["C", 0.8333, 0.5, 0.2352], ["C", 0.0, 0.8333, 0.2352], ["C", 0.0, 0.3333, 0.2352], ["H", 0.1667, 0.6667, 0.2587], ["H", 0.3333, 0.0, 0.2587], ["H", 0.1667, 0.1667, 0.2587], ["H", 0.3333, 0.5, 0.2587], ["H", 0.5, 0.8333, 0.2587], ["H", 0.5, 0.3333, 0.2587], ["H", 0.6667, 0.6667, 0.2587], ["H", 0.8333, 0.0, 0.2587], ["H", 0.6667, 0.1667, 0.2587], ["H", 0.8333, 0.5, 0.2587], ["H", 0.0, 0.8333, 0.2587], ["H", 0.0, 0.3333, 0.2587], ["Sc", 0.3511, 0.491, 0.9391], ["Si", 0.2396, 0.5556, 0.889], ["N", 0.6209, 0.271, 0.8357], ["N", 0.3674, 0.0333, 0.6938], ["Sc", 0.6487, 0.4538, 0.9384], ["Si", 0.1495, 0.2903, 0.7148], ["O", 0.8906, 0.4054, 0.7526], ["N", 0.7572, 0.6803, 0.6971], ["O", 0.6545, 0.2727, 0.9159], ["Sc", 0.4412, 0.2328, 0.7204], ["N", 0.4765, 0.4273, 0.9099], ["Si", 0.6562, 0.1572, 0.9404], ["O", 0.5873, 0.2525, 0.7555], ["N", 0.8146, 0.1571, 0.9586], ["N", 0.1573, 0.6166, 0.786], ["Si", 0.2965, 0.7666, 0.7688], ["O", 0.2997, 0.1074, 0.7567], ["O", 0.3435, 0.6562, 0.9649], ["Si", 0.8947, 0.7005, 0.6749], ["O", 0.6576, 0.844, 0.8718], ["Sc", 0.8826, 0.8327, 0.7865], ["O", 0.2948, 0.482, 0.8647], ["O", 0.7383, 0.1111, 0.86], ["O", 0.0615, 0.0039, 0.8661], ["O", 0.7517, 0.0093, 0.6816], ["N", 0.6604, 0.3533, 0.6406], ["O", 0.4088, 0.5257, 0.7802], ["O", 0.2975, 0.7038, 0.6895], ["O", 0.9623, 0.8035, 0.7446], ["Sc", 0.5731, 0.899, 0.8351], ["O", 0.5503, 0.5907, 0.7345], ["O", 0.8508, 0.6932, 0.6397], ["O", 0.2191, 0.1861, 0.7104], ["N", 0.6457, 0.066, 0.8034], ["Sc", 0.7709, 0.5544, 0.8296], ["N", 0.876, 0.029, 0.9112], ["N", 0.2235, 0.8097, 0.7396], ["O", 0.412, 0.7013, 0.8277], ["N", 0.8346, 0.9463, 0.7307], ["Si", 0.7321, 0.0014, 0.8888], ["O", 0.3935, 0.2225, 0.8677], ["O", 0.8916, 0.3322, 0.8167], ["Sc", 0.1575, 0.1665, 0.7857], ["O", 0.9281, 0.0496, 0.7856], ["N", 0.664, 0.8455, 0.9601], ["Si", 0.3344, 0.0311, 0.949], ["O", 0.1925, 0.2139, 0.9108], ["O", 0.0267, 0.7703, 0.9028], ["Si", 0.8713, 0.8271, 0.7174], ["O", 0.3666, 0.1786, 0.6404], ["Si", 0.5146, 0.3569, 0.6545], ["Sc", 0.8303, 0.3835, 0.67], ["Sc", 0.4785, 0.8278, 0.9372], ["O", 0.1248, 0.4375, 0.9119], ["O", 0.9998, 0.8707, 0.6905], ["Sc", 0.14, 0.6655, 0.6594], ["O", 0.1695, 0.3399, 0.9643], ["O", 0.3442, 0.1748, 0.9662], ["O", 0.6688, 0.7729, 0.7808], ["O", 0.4255, 0.9358, 0.8538], ["Si", 0.0262, 0.6774, 0.8756], ["N", 0.55, 0.4941, 0.8403], ["O", 0.5037, 0.4914, 0.9659], ["Sc", 0.073, 0.9729, 0.9076], ["O", 0.9823, 0.2209, 0.7012], ["N", 0.5099, 0.3982, 0.6894], ["Si", 0.8309, 0.0805, 0.7131], ["Si", 0.8136, 0.992, 0.9472], ["N", 0.7272, 0.1169, 0.7353], ["N", 0.2909, 0.6005, 0.6399], ["O", 0.4872, 0.0143, 0.6391], ["O", 0.7088, 0.3177, 0.7054], ["N", 0.9579, 0.5921, 0.6838], ["Si", 0.8105, 0.0097, 0.6497], ["Sc", 0.176, 0.9623, 0.7244], ["O", 0.9716, 0.0143, 0.962], ["Si", 0.0272, 0.8992, 0.8388], ["Sc", 0.3549, 0.4861, 0.8203], ["Sc", 0.0382, 0.2467, 0.9285], ["O", 0.3425, 0.8963, 0.7945], ["O", 0.6754, 0.3168, 0.9666], ["Sc", 0.0435, 0.3855, 0.785], ["O", 0.8295, 0.162, 0.6358], ["N", 0.6157, 0.0182, 0.9124], ["Sc", 0.259, 0.759, 0.8293], ["O", 0.2372, 0.4349, 0.6931], ["O", 0.9622, 0.0144, 0.639], ["Si", 0.5165, 0.6661, 0.7625], ["N", 0.1972, 0.8702, 0.6412], ["O", 0.3772, 0.2375, 0.8103], ["N", 0.496, 0.0297, 0.961], ["N", 0.3964, 0.6572, 0.9078], ["Si", 0.5775, 0.573, 0.7004], ["O", 0.8707, 0.5504, 0.866], ["O", 0.1577, 0.6346, 0.873], ["Si", 0.3486, 0.0131, 0.657], ["Sc", 0.9955, 0.6271, 0.7581], ["Si", 0.3574, 0.2474, 0.9023], ["Sc", 0.729, 0.9906, 0.7702], ["Si", 0.736, 0.207, 0.8272], ["O", 0.8552, 0.7859, 0.8322], ["Sc", 0.5155, 0.1082, 0.8809], ["O", 0.1327, 0.3079, 0.75], ["O", 0.8029, 0.6247, 0.962], ["O", 0.6808, 0.8604, 0.6358], ["Si", 0.7364, 0.2787, 0.7384], ["Si", 0.3365, 0.5855, 0.6749], ["O", 0.9885, 0.4789, 0.6362], ["Sc", 0.4094, 0.8696, 0.7156], ["O", 0.0942, 0.7904, 0.8465], ["O", 0.1598, 0.3227, 0.809], ["N", 0.3413, 0.0807, 0.913], ["O", 0.5055, 0.6495, 0.6811], ["Sc", 0.4618, 0.121, 0.7897], ["N", 0.1921, 0.8754, 0.9599], ["O", 0.8653, 0.6246, 0.7897], ["N", 0.4539, 0.782, 0.7538], ["Sc", 0.5151, 0.5979, 0.8779], ["O", 0.0941, 0.9654, 0.8069], ["O", 0.4748, 0.4632, 0.6353], ["Si", 0.4877, 0.3131, 0.8383]]}, "structure_after_r2scan": {"lattice_angstrom": [[9.228, 5.328, 0.0], [-9.228, 5.328, 0.0], [0.0, 0.0, 45.505]], "sites_fractional": [["Si", 0.9922, 0.4941, 0.6005], ["Si", 0.1725, 0.8403, 0.6041], ["Si", 0.9942, 0.0036, 0.6046], ["Si", 0.1793, 0.3589, 0.6032], ["Si", 0.325, 0.6475, 0.6032], ["Si", 0.3377, 0.1678, 0.6025], ["Si", 0.4993, 0.4935, 0.6002], ["Si", 0.6649, 0.8333, 0.6009], ["Si", 0.4995, 0.0004, 0.6029], ["Si", 0.6672, 0.3359, 0.6028], ["Si", 0.8381, 0.6711, 0.6038], ["Si", 0.8339, 0.1686, 0.6002], ["C", 0.1645, 0.6654, 0.5901], ["C", 0.3349, 0.0026, 0.5881], ["C", 0.1687, 0.1745, 0.5936], ["C", 0.3413, 0.5015, 0.5851], ["C", 0.4932, 0.8278, 0.5902], ["C", 0.5003, 0.3296, 0.587], ["C", 0.6679, 0.6659, 0.5897], ["C", 0.8324, 0.0009, 0.587], ["C", 0.6668, 0.1677, 0.5885], ["C", 0.8316, 0.5028, 0.588], ["C", 0.0033, 0.8399, 0.5902], ["C", 0.0035, 0.3344, 0.5878], ["Si", 0.1665, 0.6671, 0.5477], ["Si", 0.3337, 0.0007, 0.547], ["Si", 0.167, 0.1687, 0.5481], ["Si", 0.3345, 0.5, 0.5453], ["Si", 0.4976, 0.8316, 0.5476], ["Si", 0.5001, 0.3319, 0.5464], ["Si", 0.6672, 0.6663, 0.5473], ["Si", 0.8333, 0.9999, 0.5464], ["Si", 0.666, 0.1667, 0.5471], ["Si", 0.8326, 0.5008, 0.547], ["Si", 0.0005, 0.8346, 0.5479], ["Si", 0.0013, 0.3332, 0.5465], ["C", 0.1667, 0.5, 0.5332], ["C", 0.3333, 0.8333, 0.5332], ["C", 0.1667, 1.0, 0.5332], ["C", 0.3333, 0.3333, 0.5332], ["C", 0.5, 0.6667, 0.5332], ["C", 0.5, 0.1667, 0.5332], ["C", 0.6667, 0.5, 0.5332], ["C", 0.8333, 0.8333, 0.5332], ["C", 0.6667, 1.0, 0.5332], ["C", 0.8333, 0.3333, 0.5332], ["C", 0.0, 0.6667, 0.5332], ["C", 0.0, 0.1667, 0.5332], ["Si", 0.1667, 0.5, 0.4916], ["Si", 0.3333, 0.8333, 0.4916], ["Si", 0.1667, 1.0, 0.4916], ["Si", 0.3333, 0.3333, 0.4916], ["Si", 0.5, 0.6667, 0.4916], ["Si", 0.5, 0.1667, 0.4916], ["Si", 0.6667, 0.5, 0.4916], ["Si", 0.8333, 0.8333, 0.4916], ["Si", 0.6667, 1.0, 0.4916], ["Si", 0.8333, 0.3333, 0.4916], ["Si", 0.0, 0.6667, 0.4916], ["Si", 0.0, 0.1667, 0.4916], ["C", 0.1667, 0.6667, 0.4777], ["C", 0.3333, 0.0, 0.4777], ["C", 0.1667, 0.1667, 0.4777], ["C", 0.3333, 0.5, 0.4777], ["C", 0.5, 0.8333, 0.4777], ["C", 0.5, 0.3333, 0.4777], ["C", 0.6667, 0.6667, 0.4777], ["C", 0.8333, 0.0, 0.4777], ["C", 0.6667, 0.1667, 0.4777], ["C", 0.8333, 0.5, 0.4777], ["C", 0.0, 0.8333, 0.4777], ["C", 0.0, 0.3333, 0.4777], ["Si", 0.1667, 0.6667, 0.4362], ["Si", 0.3333, 0.0, 0.4362], ["Si", 0.1667, 0.1667, 0.4362], ["Si", 0.3333, 0.5, 0.4362], ["Si", 0.5, 0.8333, 0.4362], ["Si", 0.5, 0.3333, 0.4362], ["Si", 0.6667, 0.6667, 0.4362], ["Si", 0.8333, 0.0, 0.4362], ["Si", 0.6667, 0.1667, 0.4362], ["Si", 0.8333, 0.5, 0.4362], ["Si", 0.0, 0.8333, 0.4362], ["Si", 0.0, 0.3333, 0.4362], ["C", 1.0, 0.5, 0.4225], ["C", 0.1667, 0.8333, 0.4225], ["C", 0.0, 0.0, 0.4225], ["C", 0.1667, 0.3333, 0.4225], ["C", 0.3333, 0.6667, 0.4225], ["C", 0.3333, 0.1667, 0.4225], ["C", 0.5, 0.5, 0.4225], ["C", 0.6667, 0.8333, 0.4225], ["C", 0.5, 1.0, 0.4225], ["C", 0.6667, 0.3333, 0.4225], ["C", 0.8333, 0.6667, 0.4225], ["C", 0.8333, 0.1667, 0.4225], ["Si", 1.0, 0.5, 0.3809], ["Si", 0.1667, 0.8333, 0.3809], ["Si", 0.0, 0.0, 0.3809], ["Si", 0.1667, 0.3333, 0.3809], ["Si", 0.3333, 0.6667, 0.3809], ["Si", 0.3333, 0.1667, 0.3809], ["Si", 0.5, 0.5, 0.3809], ["Si", 0.6667, 0.8333, 0.3809], ["Si", 0.5, 1.0, 0.3809], ["Si", 0.6667, 0.3333, 0.3809], ["Si", 0.8333, 0.6667, 0.3809], ["Si", 0.8333, 0.1667, 0.3809], ["C", 0.1667, 0.6667, 0.367], ["C", 0.3333, 0.0, 0.367], ["C", 0.1667, 0.1667, 0.367], ["C", 0.3333, 0.5, 0.367], ["C", 0.5, 0.8333, 0.367], ["C", 0.5, 0.3333, 0.367], ["C", 0.6667, 0.6667, 0.367], ["C", 0.8333, 0.0, 0.367], ["C", 0.6667, 0.1667, 0.367], ["C", 0.8333, 0.5, 0.367], ["C", 0.0, 0.8333, 0.367], ["C", 0.0, 0.3333, 0.367], ["H", 0.1667, 0.6667, 0.3435], ["H", 0.3333, 0.0, 0.3435], ["H", 0.1667, 0.1667, 0.3435], ["H", 0.3333, 0.5, 0.3435], ["H", 0.5, 0.8333, 0.3435], ["H", 0.5, 0.3333, 0.3435], ["H", 0.6667, 0.6667, 0.3435], ["H", 0.8333, 0.0, 0.3435], ["H", 0.6667, 0.1667, 0.3435], ["H", 0.8333, 0.5, 0.3435], ["H", 0.0, 0.8333, 0.3435], ["H", 0.0, 0.3333, 0.3435], ["Si", 0.9996, 0.501, 0.0067], ["Si", 0.1677, 0.8442, 0.9959], ["Si", 0.9951, 0.9997, 0.9991], ["Si", 0.1687, 0.3321, 1.0], ["Si", 0.3345, 0.6625, 0.9998], ["Si", 0.3368, 0.1693, 0.0017], ["Si", 0.503, 0.4986, 0.0014], ["Si", 0.6631, 0.8301, 0.9983], ["Si", 0.4983, 0.0018, 0.9999], ["Si", 0.6663, 0.3277, 0.0023], ["Si", 0.828, 0.6607, 0.997], ["Si", 0.8264, 0.1632, 0.9982], ["C", 0.1674, 0.6702, 0.0115], ["C", 0.333, 0.0003, 0.0146], ["C", 0.1648, 0.1644, 0.0134], ["C", 0.3331, 0.4972, 0.0144], ["C", 0.4979, 0.8327, 0.0131], ["C", 0.5025, 0.3337, 0.0154], ["C", 0.6674, 0.6672, 0.0135], ["C", 0.8304, 0.9998, 0.0134], ["C", 0.6659, 0.1627, 0.0149], ["C", 0.8327, 0.4993, 0.0144], ["C", 0.9958, 0.8312, 0.0112], ["C", 0.998, 0.3311, 0.0123], ["Si", 0.1673, 0.6685, 0.0551], ["Si", 0.3331, 0.9997, 0.0553], ["Si", 0.1663, 0.1657, 0.055], ["Si", 0.3338, 0.4995, 0.0554], ["Si", 0.5001, 0.8334, 0.0547], ["Si", 0.5003, 0.3331, 0.056], ["Si", 0.6675, 0.6677, 0.0548], ["Si", 0.832, 0.9994, 0.0548], ["Si", 0.666, 0.1648, 0.0556], ["Si", 0.8329, 0.5005, 0.056], ["Si", 0.9989, 0.8331, 0.0538], ["Si", 0.999, 0.332, 0.0555], ["C", 0.1667, 0.5, 0.069], ["C", 0.3333, 0.8333, 0.069], ["C", 0.1667, 1.0, 0.069], ["C", 0.3333, 0.3333, 0.069], ["C", 0.5, 0.6667, 0.069], ["C", 0.5, 0.1667, 0.069], ["C", 0.6667, 0.5, 0.069], ["C", 0.8333, 0.8333, 0.069], ["C", 0.6667, 1.0, 0.069], ["C", 0.8333, 0.3333, 0.069], ["C", 0.0, 0.6667, 0.069], ["C", 0.0, 0.1667, 0.069], ["Si", 0.1667, 0.5, 0.1107], ["Si", 0.3333, 0.8333, 0.1107], ["Si", 0.1667, 1.0, 0.1107], ["Si", 0.3333, 0.3333, 0.1107], ["Si", 0.5, 0.6667, 0.1107], ["Si", 0.5, 0.1667, 0.1107], ["Si", 0.6667, 0.5, 0.1107], ["Si", 0.8333, 0.8333, 0.1107], ["Si", 0.6667, 1.0, 0.1107], ["Si", 0.8333, 0.3333, 0.1107], ["Si", 0.0, 0.6667, 0.1107], ["Si", 0.0, 0.1667, 0.1107], ["C", 0.1667, 0.6667, 0.1245], ["C", 0.3333, 0.0, 0.1245], ["C", 0.1667, 0.1667, 0.1245], ["C", 0.3333, 0.5, 0.1245], ["C", 0.5, 0.8333, 0.1245], ["C", 0.5, 0.3333, 0.1245], ["C", 0.6667, 0.6667, 0.1245], ["C", 0.8333, 0.0, 0.1245], ["C", 0.6667, 0.1667, 0.1245], ["C", 0.8333, 0.5, 0.1245], ["C", 0.0, 0.8333, 0.1245], ["C", 0.0, 0.3333, 0.1245], ["Si", 0.1667, 0.6667, 0.166], ["Si", 0.3333, 0.0, 0.166], ["Si", 0.1667, 0.1667, 0.166], ["Si", 0.3333, 0.5, 0.166], ["Si", 0.5, 0.8333, 0.166], ["Si", 0.5, 0.3333, 0.166], ["Si", 0.6667, 0.6667, 0.166], ["Si", 0.8333, 0.0, 0.166], ["Si", 0.6667, 0.1667, 0.166], ["Si", 0.8333, 0.5, 0.166], ["Si", 0.0, 0.8333, 0.166], ["Si", 0.0, 0.3333, 0.166], ["C", 1.0, 0.5, 0.1797], ["C", 0.1667, 0.8333, 0.1797], ["C", 0.0, 0.0, 0.1797], ["C", 0.1667, 0.3333, 0.1797], ["C", 0.3333, 0.6667, 0.1797], ["C", 0.3333, 0.1667, 0.1797], ["C", 0.5, 0.5, 0.1797], ["C", 0.6667, 0.8333, 0.1797], ["C", 0.5, 1.0, 0.1797], ["C", 0.6667, 0.3333, 0.1797], ["C", 0.8333, 0.6667, 0.1797], ["C", 0.8333, 0.1667, 0.1797], ["Si", 1.0, 0.5, 0.2213], ["Si", 0.1667, 0.8333, 0.2213], ["Si", 0.0, 0.0, 0.2213], ["Si", 0.1667, 0.3333, 0.2213], ["Si", 0.3333, 0.6667, 0.2213], ["Si", 0.3333, 0.1667, 0.2213], ["Si", 0.5, 0.5, 0.2213], ["Si", 0.6667, 0.8333, 0.2213], ["Si", 0.5, 1.0, 0.2213], ["Si", 0.6667, 0.3333, 0.2213], ["Si", 0.8333, 0.6667, 0.2213], ["Si", 0.8333, 0.1667, 0.2213], ["C", 0.1667, 0.6667, 0.2352], ["C", 0.3333, 0.0, 0.2352], ["C", 0.1667, 0.1667, 0.2352], ["C", 0.3333, 0.5, 0.2352], ["C", 0.5, 0.8333, 0.2352], ["C", 0.5, 0.3333, 0.2352], ["C", 0.6667, 0.6667, 0.2352], ["C", 0.8333, 0.0, 0.2352], ["C", 0.6667, 0.1667, 0.2352], ["C", 0.8333, 0.5, 0.2352], ["C", 0.0, 0.8333, 0.2352], ["C", 0.0, 0.3333, 0.2352], ["H", 0.1667, 0.6667, 0.2587], ["H", 0.3333, 0.0, 0.2587], ["H", 0.1667, 0.1667, 0.2587], ["H", 0.3333, 0.5, 0.2587], ["H", 0.5, 0.8333, 0.2587], ["H", 0.5, 0.3333, 0.2587], ["H", 0.6667, 0.6667, 0.2587], ["H", 0.8333, 0.0, 0.2587], ["H", 0.6667, 0.1667, 0.2587], ["H", 0.8333, 0.5, 0.2587], ["H", 0.0, 0.8333, 0.2587], ["H", 0.0, 0.3333, 0.2587], ["Sc", 0.3524, 0.4763, 0.9386], ["Si", 0.2455, 0.5337, 0.8879], ["N", 0.6241, 0.2501, 0.8364], ["N", 0.37, 0.0119, 0.6939], ["Sc", 0.6541, 0.4459, 0.9386], ["Si", 0.1482, 0.2617, 0.7149], ["O", 0.8962, 0.397, 0.752], ["N", 0.753, 0.6603, 0.6967], ["O", 0.6579, 0.2618, 0.9164], ["Sc", 0.4496, 0.2123, 0.7207], ["N", 0.4818, 0.4138, 0.9101], ["Si", 0.658, 0.1431, 0.9396], ["O", 0.5941, 0.2391, 0.7564], ["N", 0.812, 0.148, 0.959], ["N", 0.162, 0.5998, 0.7861], ["Si", 0.2992, 0.7465, 0.7677], ["O", 0.3073, 0.0835, 0.7566], ["O", 0.3434, 0.6505, 0.9644], ["Si", 0.892, 0.6856, 0.6748], ["O", 0.6612, 0.8286, 0.8728], ["Sc", 0.8828, 0.8105, 0.7885], ["O", 0.3022, 0.4561, 0.8651], ["O", 0.741, 0.0946, 0.86], ["O", 0.0698, 0.9723, 0.8698], ["O", 0.7414, 0.0029, 0.682], ["N", 0.6577, 0.3449, 0.6402], ["O", 0.4062, 0.5104, 0.78], ["O", 0.2945, 0.6776, 0.6835], ["O", 0.9613, 0.7872, 0.7452], ["Sc", 0.5759, 0.8791, 0.8356], ["O", 0.5464, 0.5686, 0.734], ["O", 0.8533, 0.6847, 0.6396], ["O", 0.222, 0.1617, 0.7112], ["N", 0.6481, 0.0447, 0.8037], ["Sc", 0.7789, 0.5348, 0.8308], ["N", 0.8765, 0.0185, 0.9118], ["N", 0.2222, 0.7828, 0.7379], ["O", 0.4151, 0.6793, 0.8294], ["N", 0.8213, 0.9199, 0.7296], ["Si", 0.7352, 0.9876, 0.8889], ["O", 0.3992, 0.2082, 0.8675], ["O", 0.8947, 0.3136, 0.8161], ["Sc", 0.1579, 0.1431, 0.7863], ["O", 0.9312, 0.024, 0.7848], ["N", 0.6644, 0.8394, 0.9605], ["Si", 0.3438, 0.0306, 0.9495], ["O", 0.1996, 0.1977, 0.9116], ["O", 0.0514, 0.743, 0.9043], ["Si", 0.8679, 0.8063, 0.7178], ["O", 0.365, 0.167, 0.641], ["Si", 0.5096, 0.3424, 0.6541], ["Sc", 0.8205, 0.3652, 0.6691], ["Sc", 0.4789, 0.8137, 0.936], ["O", 0.1331, 0.4207, 0.9118], ["O", 0.9973, 0.8519, 0.691], ["Sc", 0.128, 0.6437, 0.6577], ["O", 0.1709, 0.3319, 0.9643], ["O", 0.3553, 0.1759, 0.9661], ["O", 0.6695, 0.7513, 0.7806], ["O", 0.4279, 0.9193, 0.8535], ["Si", 0.034, 0.6507, 0.8757], ["N", 0.5575, 0.4771, 0.8402], ["O", 0.5075, 0.4882, 0.9659], ["Sc", 0.0961, 0.9436, 0.9112], ["O", 0.9849, 0.1897, 0.7003], ["N", 0.5041, 0.3769, 0.6892], ["Si", 0.829, 0.0614, 0.7133], ["Si", 0.8134, 0.9848, 0.9473], ["N", 0.7443, 0.1115, 0.7373], ["N", 0.2578, 0.53, 0.636], ["O", 0.4887, 0.0067, 0.6389], ["O", 0.7048, 0.2968, 0.7057], ["N", 0.9553, 0.5759, 0.6834], ["Si", 0.8065, 0.0048, 0.6505], ["Sc", 0.1778, 0.9425, 0.7243], ["O", 0.9721, 0.0118, 0.9627], ["Si", 0.0314, 0.8765, 0.8409], ["Sc", 0.3579, 0.4636, 0.8202], ["Sc", 0.0455, 0.2274, 0.9278], ["O", 0.3467, 0.8761, 0.7932], ["O", 0.6767, 0.3153, 0.9673], ["Sc", 0.0478, 0.3674, 0.7841], ["O", 0.8278, 0.1584, 0.6365], ["N", 0.6174, 0.006, 0.9122], ["Sc", 0.2623, 0.7383, 0.8282], ["O", 0.2316, 0.4066, 0.6932], ["O", 0.9574, 0.0078, 0.6401], ["Si", 0.5176, 0.6478, 0.7619], ["N", 0.1988, 0.8563, 0.6414], ["O", 0.3816, 0.2207, 0.8101], ["N", 0.4982, 0.0212, 0.9611], ["N", 0.4007, 0.6424, 0.9069], ["Si", 0.5724, 0.5521, 0.6998], ["O", 0.8734, 0.5278, 0.8681], ["O", 0.1614, 0.6052, 0.8705], ["Si", 0.3491, 0.9989, 0.6571], ["Sc", 0.9993, 0.6131, 0.7588], ["Si", 0.3631, 0.2347, 0.9017], ["Sc", 0.7311, 0.9703, 0.77], ["Si", 0.7397, 0.1876, 0.8268], ["O", 0.8584, 0.7664, 0.8343], ["Sc", 0.5219, 0.0957, 0.8792], ["O", 0.1315, 0.2841, 0.7498], ["O", 0.8079, 0.6228, 0.9623], ["O", 0.6769, 0.8567, 0.6362], ["Si", 0.7424, 0.2667, 0.7389], ["Si", 0.3235, 0.5466, 0.6726], ["O", 0.9737, 0.4657, 0.6353], ["Sc", 0.4016, 0.8366, 0.7132], ["O", 0.0931, 0.7614, 0.8464], ["O", 0.1606, 0.3014, 0.8086], ["N", 0.3487, 0.0697, 0.9132], ["O", 0.4944, 0.6216, 0.6796], ["Sc", 0.4646, 0.0999, 0.7894], ["N", 0.1889, 0.8833, 0.9598], ["O", 0.8704, 0.6075, 0.7911], ["N", 0.4565, 0.7638, 0.7522], ["Sc", 0.523, 0.5838, 0.8771], ["O", 0.098, 0.9477, 0.8093], ["O", 0.4704, 0.4503, 0.635], ["Si", 0.4934, 0.2961, 0.8378]]}, "definitions": "The barrier for holes is the channel's valence edge less the insulator's, and that for electrons is the insulator's conduction edge less the channel's. By our own rule, the glass's valence edge passes over one filled level for every 20 anions, which in oxides usually puts it 0.2 to 0.7 eV under the highest, and with nitrogen can put it further. Its conduction edge passes over up to as many empty levels that are spread over fewer than ten atoms.", "run_times": ["r²SCAN and HSE06 on the channel's crystal (8 atoms): 8 s on 16 vCPUs (Intel Xeon).", "melt, quench and vibrations of the glass with PET-MAD, 6 runs (116 atoms): 2,148 to 4,333 s each on 4 vCPUs (AMD EPYC).", "r²SCAN relaxation of the glass in the DFT code, 6 runs (116 atoms): 137 to 401 s each on 16 vCPUs (AMD EPYC, Intel Xeon).", "levels of the glass in the DFT code, once with HSE06 and twice with dielectric-dependent PBE0, 6 runs (116 atoms): 233 to 393 s each on 16 vCPUs (AMD EPYC, Intel Xeon).", "melt and quench of the insulator on the channel with PET-MAD, 10 runs (289 atoms): 1,191 to 6,418 s each on 16 vCPUs (AMD EPYC, Intel Xeon).", "r²SCAN relaxation of the stack in the DFT code, 10 runs (385 atoms): 207 to 431 s each on 16 vCPUs (Intel Xeon)."]}